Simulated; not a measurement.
{"title": "On amorphous HfO₂ with 6.7 F per nm², GeCl₄ hands one Cl to one Hf atom, and leaves with one of the surface's halogen atoms", "sort": "barrier of a ligand exchange", "process": "A model of a step in thermal atomic layer etching. Materials and reagents are varied systematically, so this pair needn't be a known or workable etch.", "equation": "F* + GeCl₄ → Cl* + GeFCl₃", "notation": "A star marks what is bound to the surface. Each gas is the one written molecule, though some would condense or form dimers, as those of Al and Ga do strongly.", "surface": "amorphous HfO₂ with 6.7 F per nm². The reacting atom is one of the top Hf atoms, chosen for its bonds to F. It starts with 5 F and 1 O as neighbours, of which 1 F is terminal. Only paths that hand the ligand to that atom were searched. A deeper search found a form 0.21 eV lower in r²SCAN+rVV10, from which no path was sought.", "series": [{"series": "On fluorides and fluorinated surfaces, GeCl₄ hands one Cl to a metal atom, and leaves with one of the surface's halogen atoms", "what_changes": "the surface", "here": "amorphous HfO₂ with 6.7 F per nm²"}, {"series": "On amorphous HfO₂ with 6.7 F per nm², a reagent hands one Cl to one Hf atom, and leaves with one of the surface's halogen atoms", "what_changes": "the reagent", "here": "GeCl₄"}, {"series": "On amorphous HfO₂ with 6.7 F per nm², MCl₄ hands one Cl to one Hf atom, and leaves with one of the surface's halogen atoms", "what_changes": "the central atom M", "here": "Ge"}], "method": {"slab": "The slab was cut from a glass that the learned potential PET-MAD-S 1.6 quenched from the melt, and that r²SCAN+rVV10 relaxed to zero stress. Its lower part is held, and carries three split water molecules. That potential placed the water, and annealed the slab, and r²SCAN+rVV10 then chose among several forms. The top's F atoms took the places of the hydroxyls from four split water molecules. For this record DFT relaxed all but the 49 held atoms of the slab's 97 (Hf₂₈H₆O₅₅F₈), in a periodic cell of 11.05 by 10.82 Å at 92° (1.19 nm²) that is 30 Å high.", "dft": "Plane-wave PAW DFT, with a cutoff of 570 eV (around which the plane waves fade out), the Γ point alone, Gaussian smearing of 0.02 eV and a dipole correction. Each gas is one molecule in a box, at the same cutoff. Structures were converged on r²SCAN+rVV10's own forces, to 0.03 eV/Å unless a doubt says otherwise, by our optimiser, in which a learned potential only chooses the next point. Each energy is then a single point with a search for lower electronic states, magnetic ones included. The values in HSE06-D3(BJ), rev-vdW-DF2, RPBE and ωB97M-V are such single points on r²SCAN+rVV10's structures, and not those methods' own minima or saddles. RPBE has no dispersion term, so can put a state that dispersion binds, as it does a large adsorbed molecule, far too high.", "search": "Paths were searched with the potential PET-MAD (PET-MAD-S 1.6, learned from r²SCAN without spin), with D3(BJ) added. From 44 choices of reacting atoms it relaxed 198 poses with the bonds half made, tried to climb from 35 of them to saddles, and drove the bonds from 20 other starts, and found 40 paths, repeats included. The choices were of these sorts: Ge goes to a terminal F of the same Hf atom; Ge goes to a bridging F of the same Hf atom; Ge goes to a bridging F that isn't bonded to that Hf atom. 3 of the lowest paths were then tried in the DFT run that gave the path that was first chosen. Each saddle has a negative curvature in DFT, and was followed down on both sides. A lower path, or another reaction altogether, may exist. Any barrier between the gas and the path's start wasn't searched for in DFT. Where a path's products lie above its saddle, it was ranked mostly by their energy in the potential. The potential also searched for deeper bound states, from about 30 starts in which the ligand had already passed. By the potential, none was deep enough for its rise to the products to exceed the path's largest.", "zero_point_terms": "They are harmonic, from the vibrations of 12 atoms at and around the reacting bonds, with all the others held.", "warnings": "The optimiser's points go through the program's interface for dynamics, which can warn of a trajectory's energy whenever the search jumps to an unrelated structure. A real change of electronic state at a given structure shows against its single point, and is then listed as a doubt."}, "known_errors": ["This sort missed our check against the temperatures at which chlorosilanes begin to exchange Cl for F on fluoride powders, which tests only an order. Over 14 cases, the path's highest point over the free reagent in r²SCAN+rVV10 put 16 of 22 like pairs (73%) in the measured order, where the mark was 75% and chance gives 50%. No other reagent or sort of surface was tested. Si(CH₃)₄, which doesn't react, lay above SiCl₄ on 5 of the 5 fluorides that have both values, where the mark was 5 of 6. No single step's measured barrier was found.", "A search with twice the effort and another seed led DFT to a highest saddle or a product over 0.1 eV lower in 8 of 28 repeated cases (by up to 1.19 eV), and to another sort of outcome in 3. On bare oxides alone, it found a lower one in 4 of 7. A finer k-mesh changed 14 cases' energies by 0.003 eV on average (0.4% of their mean size), and by at most 0.01.", "Molecules and crystals passed our check of the changes between like cases, against measured or tabulated enthalpies, which include the vibrations that these energies lack. r²SCAN+rVV10's mean errors, with their shares of the enthalpies' mean size, were 0.17 eV (5%) for 19 sublimations of halides, 0.10 eV (9%) for 13 gaseous dimers and adducts, 0.31 eV (33%) for 9 gas reactions that each exchange two to four F for Cl (half of it from InF₃ alone) and 0.33 eV (35%) for 4 reactions that form gaseous acetylacetonates. In the first two groups its values mostly lie above the enthalpies. On r²SCAN+rVV10's structures the four shares were 4, 8, 50 and 52% in HSE06-D3(BJ); 11, 10, 39 and 46% in rev-vdW-DF2; 43, 42, 41 and 53% in RPBE; 4, 5, 35 and 24% in ωB97M-V.", "Energies are electronic ones, extrapolated to no smearing, with no zero-point, thermal or entropy terms and no spin–orbit coupling. They hold for this slab and coverage, and the slab's size wasn't varied for this case."], "doubts": ["This is one patch of 1.2 nm² of one glass, whose sites differ from each other and from other patches'.", "Some of these results are doubtful; see the notes after them."], "reacting_bonds": {"site_and_mechanism": "Ge goes to a terminal F of the same Hf atom", "bonds_to_form": ["Cl99–Hf55", "Ge98–F97"], "bonds_to_break": ["Ge98–Cl99"], "bonds_free_to_break_or_stay": ["F97–Hf55"]}, "outcome": "One saddle was found on the path. The step's largest rise is from the adsorbed complex to the products apart. ", "values": [{"quantity": "barrier", "definition": "The energy of the saddle less that of the adsorbed complex. The path itself starts 0.36 eV above the latter, and no barrier between those two was calculated.", "eV": {"r²SCAN+rVV10": 0.79, "HSE06-D3(BJ)": 0.88, "rev-vdW-DF2": 0.79, "RPBE": 0.65, "ωB97M-V": 0.82}, "agreement": "The slab's 4 methods with dispersion span 0.09 eV, or 11% of r²SCAN+rVV10's value.", "zero_point_term_to_add_eV": {"r²SCAN+rVV10": 0.0}}, {"quantity": "saddle's energy from the gas", "definition": "The energy of the saddle less that of the reactants apart. It's negative where the saddle lies below the gas's level.", "eV": {"r²SCAN+rVV10": 0.03, "HSE06-D3(BJ)": 0.05, "rev-vdW-DF2": 0.23, "RPBE": 1.0, "ωB97M-V": 0.04}, "agreement": "The slab's 4 methods with dispersion agree on the sign, and span 0.20 eV.", "zero_point_term_to_add_eV": {"r²SCAN+rVV10": 0.02}}, {"quantity": "reverse barrier", "definition": "The energy of the saddle less that of the path's end.", "eV": {"r²SCAN+rVV10": 0.22, "HSE06-D3(BJ)": 0.29, "rev-vdW-DF2": 0.15, "RPBE": 0.01, "ωB97M-V": 0.31}, "agreement": "The slab's 4 methods with dispersion span 0.16 eV, or 73% of r²SCAN+rVV10's value.", "zero_point_term_to_add_eV": {"r²SCAN+rVV10": 0.0}}, {"quantity": "largest rise", "definition": "Each method's own largest rise from one state to a later one, between the reactants and the products, among the states that it calculated. In r²SCAN+rVV10 it's from the adsorbed complex to the products apart.", "eV": {"r²SCAN+rVV10": 1.08, "HSE06-D3(BJ)": 1.14, "rev-vdW-DF2": 0.93, "RPBE": 1.0, "ωB97M-V": 1.1}, "agreement": "The slab's 4 methods with dispersion span 0.21 eV, or 19% of r²SCAN+rVV10's value.", "zero_point_term_to_add_eV": {"r²SCAN+rVV10": -0.02}}, {"quantity": "adsorption energy", "definition": "The energy of the adsorbed complex less that of the reactants apart. It's negative where the gas binds, before it reacts. Only places near the reacting sites were searched.", "eV": {"r²SCAN+rVV10": -0.76, "HSE06-D3(BJ)": -0.83, "rev-vdW-DF2": -0.56, "RPBE": 0.36, "ωB97M-V": -0.78}, "agreement": "The slab's 4 methods with dispersion agree on the sign, and span 0.27 eV, or 36% of r²SCAN+rVV10's value. RPBE, without dispersion, has the opposite sign to r²SCAN+rVV10.", "zero_point_term_to_add_eV": {"r²SCAN+rVV10": 0.02}}, {"quantity": "reaction energy", "definition": "The energy of the products apart less that of the reactants apart. It's negative where the step releases energy. The surface after was relaxed from this path's end, and may not be in its lowest form.", "eV": {"r²SCAN+rVV10": 0.32, "HSE06-D3(BJ)": 0.31, "rev-vdW-DF2": 0.38, "RPBE": 0.4, "ωB97M-V": 0.32}, "agreement": "The slab's 4 methods with dispersion agree on the sign, and span 0.07 eV, or 22% of r²SCAN+rVV10's value. RPBE, without dispersion, has the same sign as r²SCAN+rVV10.", "zero_point_term_to_add_eV": {"r²SCAN+rVV10": 0.0}}, {"quantity": "reaction energy before anything leaves", "definition": "The energy of the path's end less that of the reactants apart.", "eV": {"r²SCAN+rVV10": -0.18, "HSE06-D3(BJ)": -0.23, "rev-vdW-DF2": 0.09, "RPBE": 0.99, "ωB97M-V": -0.26}, "agreement": "The slab's 4 methods with dispersion disagree on the sign, and span 0.35 eV, or 194% of r²SCAN+rVV10's value. RPBE, without dispersion, has the opposite sign to r²SCAN+rVV10.", "zero_point_term_to_add_eV": {"r²SCAN+rVV10": 0.02}}, {"quantity": "desorption energy of what leaves", "definition": "The energy of the products apart less that of the path's end. It includes the surface's relaxation afterwards, and no barrier to it was searched for.", "eV": {"r²SCAN+rVV10": 0.5, "HSE06-D3(BJ)": 0.54, "rev-vdW-DF2": 0.29, "RPBE": -0.59, "ωB97M-V": 0.58}, "agreement": "The slab's 4 methods with dispersion agree on the sign, and span 0.29 eV, or 58% of r²SCAN+rVV10's value. RPBE, without dispersion, has the opposite sign to r²SCAN+rVV10.", "zero_point_term_to_add_eV": {"r²SCAN+rVV10": -0.02}}, {"quantity": "reaction energy once the surface has settled", "definition": "The same equation's energy, with the surface after in the lowest form that a separate search found for the ligand on that atom. It was relaxed by DFT, at a cutoff of 570 eV throughout, and no path to it was calculated. This record's doubts don't cover that form. It counts from the lower form of the starting surface, and not from the path's own. Any moves count from a rebuilt surface, 0.21 eV below the prepared one in r²SCAN+rVV10, in which the Hf atom has 5 F and 1 O as neighbours. An O and an F beside that atom have traded sites.", "eV": {"r²SCAN+rVV10": 0.27, "rev-vdW-DF2": 0.3, "RPBE": 0.36, "HSE06-D3(BJ)": 0.21, "ωB97M-V": 0.28}, "agreement": "The slab's 4 methods with dispersion agree on the sign, and span 0.09 eV, or 33% of r²SCAN+rVV10's value. RPBE, without dispersion, has the same sign as r²SCAN+rVV10."}], "rate_constants": {"about": "log₁₀ of rates in s⁻¹ over one saddle at one site, by harmonic transition-state theory. Each takes its method's energies, and r²SCAN+rVV10's quantum vibrations of the atoms that the zero-point terms cover, with those under 50 cm⁻¹ raised to that. The spread is that of the methods with dispersion. It isn't the whole error, since tunnelling, other paths, anharmonic motion and the other atoms' entropy are left out. None is given where a barrier is too low for the theory, or from a molecule that the method binds by under 3kT. They haven't been checked against measurements, and aren't rates of growth or etching.", "tables": [{"of": "From the gas over the saddle. It's for a free site and an ideal gas at 1 Torr, and holds while adsorbed molecules mostly desorb again. None is given where they would mostly fill the site. The products lie above this saddle, so the whole step can be far slower.", "rates": [{"celsius": 150, "log10_per_second": {"r²SCAN+rVV10": -0.8, "HSE06-D3(BJ)": -1.1, "rev-vdW-DF2": -3.2, "RPBE": -12.4, "ωB97M-V": -0.9}, "spread_in_decades": 2.4}, {"celsius": 250, "log10_per_second": {"r²SCAN+rVV10": -0.5, "HSE06-D3(BJ)": -0.8, "rev-vdW-DF2": -2.5, "RPBE": -9.9, "ωB97M-V": -0.7}, "spread_in_decades": 2.0}, {"celsius": 350, "log10_per_second": {"r²SCAN+rVV10": -0.4, "HSE06-D3(BJ)": -0.5, "rev-vdW-DF2": -2.0, "RPBE": -8.2, "ωB97M-V": -0.5}, "spread_in_decades": 1.6}]}, {"of": "From the adsorbed complex over the saddle. The molecule can desorb instead, so this doesn't rank gases by how readily they react. The products lie above this saddle, so the whole step can be far slower.", "rates": [{"celsius": 150, "log10_per_second": {"r²SCAN+rVV10": 2.4, "HSE06-D3(BJ)": 1.4, "rev-vdW-DF2": 2.4, "RPBE": null, "ωB97M-V": 2.1}, "spread_in_decades": 1.0}, {"celsius": 250, "log10_per_second": {"r²SCAN+rVV10": 4.2, "HSE06-D3(BJ)": 3.4, "rev-vdW-DF2": 4.2, "RPBE": null, "ωB97M-V": 3.9}, "spread_in_decades": 0.8}, {"celsius": 350, "log10_per_second": {"r²SCAN+rVV10": 5.4, "HSE06-D3(BJ)": 4.7, "rev-vdW-DF2": 5.4, "RPBE": null, "ωB97M-V": 5.2}, "spread_in_decades": 0.7}]}, {"of": "Backwards from the path's end over the saddle. The molecule can desorb instead, so this doesn't rank gases by how readily they react.", "rates": [{"celsius": 150, "log10_per_second": {"r²SCAN+rVV10": 9.3, "HSE06-D3(BJ)": 8.5, "rev-vdW-DF2": 10.2, "RPBE": null, "ωB97M-V": 8.3}, "spread_in_decades": 1.9}, {"celsius": 250, "log10_per_second": {"r²SCAN+rVV10": 9.8, "HSE06-D3(BJ)": 9.1, "rev-vdW-DF2": 10.5, "RPBE": null, "ωB97M-V": 8.9}, "spread_in_decades": 1.6}, {"celsius": 350, "log10_per_second": {"r²SCAN+rVV10": 10.1, "HSE06-D3(BJ)": 9.6, "rev-vdW-DF2": 10.7, "RPBE": null, "ωB97M-V": 9.4}, "spread_in_decades": 1.3}]}]}, "states": {"about": "All of these are r²SCAN+rVV10's, unless a key names another method. An atom's number is its place in the cell, and a bonded neighbour is any atom within about 1.3 times the sum of the covalent radii, which at a saddle can be a mere contact. Energies count from the surface before the step, with any arriving gas far away. An imaginary wavenumber is from DFT's curvature along a direction that the optimiser's model gave, so its size is a lower limit. A slab's gap and edges are those of the whole thin slab at its k-points, surface states and underside included, so they aren't the material's own. Where a molecule has no bound empty level, its LUMO is a state of its box. The dipole is the whole cell's, and is positive where its positive end is on top.", "in_order": [{"state": "the surface before the step", "is": "a minimum", "lengths_Å": {"F97–Hf55": 1.89}, "bonded_neighbours_Å": {"Hf55": "F97 1.89, F72 2.06, F96 2.09, F70 2.15, F94 2.16, O81 1.96", "F97": "Hf55 1.89"}, "bader_charges_e": {"Hf55": 2.81, "F97": -0.69}, "gap_eV": {"r²SCAN+rVV10": 4.34, "HSE06-D3(BJ)": 5.45}, "band_edges_from_the_vacuum_eV": {"r²SCAN+rVV10": {"highest_filled": -7.09, "lowest_empty": -2.74}, "HSE06-D3(BJ)": {"highest_filled": -7.78, "lowest_empty": -2.34}}, "dipole_e_Å": -0.4}, {"state": "the arriving gas", "is": "a molecule of GeCl₄", "lengths_Å": {"Ge98–Cl99": 2.11}, "bonded_neighbours_Å": {"Ge98": "Cl102 2.11, Cl100 2.11, Cl101 2.11, Cl99 2.11", "Cl99": "Ge98 2.11"}, "bader_charges_e": {"Ge98": 1.98, "Cl99": -0.49}, "homo_lumo_gap_eV": {"r²SCAN+rVV10": 5.29, "HSE06-D3(BJ)": 6.33}}, {"state": "the adsorbed complex", "is": "a minimum off the path, the lowest that was found with the gas whole, which may lie at another site", "energy_eV": -0.76, "lengths_Å": {"Ge98–Cl99": 2.14, "Cl99–Hf74": 2.98, "Cl102–Hf73": 3.01}, "bonded_neighbours_Å": {"Hf73": "O59 1.94, O63 2.04, O76 2.10, O66 2.17, O67 2.43, F77 2.06, Cl102 3.01", "Hf74": "O51 1.97, O58 2.02, O66 2.02, F82 2.19, F72 2.21, F95 2.25, F77 2.47, Cl99 2.98", "Ge98": "Cl101 2.10, Cl100 2.11, Cl99 2.14, Cl102 2.15", "Cl99": "Ge98 2.14, Hf74 2.98", "Cl102": "Ge98 2.15, Hf73 3.01"}, "bader_charges_e": {"Hf73": 2.7, "Hf74": 2.77, "Ge98": 1.98, "Cl99": -0.47, "Cl102": -0.51, "sum over the atoms from the gas": 0.07}, "gap_eV": {"r²SCAN+rVV10": 2.48, "HSE06-D3(BJ)": 3.57}, "dipole_e_Å": -0.04, "other_bonds_since_the_reactants": "Hf73–Cl102 and Hf74–Cl99 formed"}, {"state": "the path's start", "is": "a minimum", "energy_eV": -0.4, "lengths_Å": {"Cl99–Hf55": 3.22, "Ge98–F97": 3.17, "Ge98–Cl99": 2.15, "F97–Hf55": 1.91}}, {"state": "the saddle", "is": "a saddle", "energy_eV": 0.03, "lengths_Å": {"Cl99–Hf55": 2.54, "Ge98–F97": 1.86, "Ge98–Cl99": 2.59, "F97–Hf55": 2.16}, "angles_deg": {"Ge98–Cl99–Hf55": 86, "F97–Hf55–Cl99": 70, "Cl99–Ge98–F97": 73, "Hf55–F97–Ge98": 121}, "imaginary_wavenumber_per_cm": 27, "bonded_neighbours_Å": {"Hf55": "O81 1.94, F72 2.06, F96 2.09, F70 2.13, F97 2.16, F94 2.18, Cl99 2.54", "F97": "Ge98 1.86, Hf55 2.16", "Ge98": "F97 1.86, Cl102 2.11, Cl100 2.13, Cl101 2.15, Cl99 2.59", "Cl99": "Hf55 2.54, Ge98 2.59"}, "bader_charges_e": {"Hf55": 2.79, "F97": -0.73, "Ge98": 2.09, "Cl99": -0.62}, "gap_eV": {"r²SCAN+rVV10": 3.14, "HSE06-D3(BJ)": 4.17}, "dipole_e_Å": -0.43}, {"state": "the path's end", "is": "a minimum", "energy_eV": -0.18, "lengths_Å": {"Cl99–Hf55": 2.4, "Ge98–F97": 1.75, "Ge98–Cl99": 4.05, "F97–Hf55": 2.4}, "bonded_neighbours_Å": {"Hf55": "O81 1.98, F72 2.06, F96 2.08, F70 2.12, F94 2.16, F97 2.40, Cl99 2.40", "F97": "Ge98 1.75, Hf55 2.40", "Ge98": "F97 1.75, Cl102 2.09, Cl100 2.09, Cl101 2.11", "Cl99": "Hf55 2.40"}, "bader_charges_e": {"Hf55": 2.77, "F97": -0.74, "Ge98": 2.16, "Cl99": -0.67}, "gap_eV": {"r²SCAN+rVV10": 3.06, "HSE06-D3(BJ)": 4.14}, "dipole_e_Å": -0.17}, {"state": "the surface after the step", "is": "a minimum", "lengths_Å": {"Cl99–Hf55": 2.35}, "bonded_neighbours_Å": {"Hf55": "O81 1.94, F72 2.06, F96 2.09, F70 2.14, F94 2.15, Cl99 2.35", "Cl99": "Hf55 2.35"}, "bader_charges_e": {"Hf55": 2.73, "Cl99": -0.63}, "gap_eV": {"r²SCAN+rVV10": 4.35, "HSE06-D3(BJ)": 5.45}, "band_edges_from_the_vacuum_eV": {"r²SCAN+rVV10": {"highest_filled": -7.21, "lowest_empty": -2.86}, "HSE06-D3(BJ)": {"highest_filled": -7.89, "lowest_empty": -2.44}}, "dipole_e_Å": -0.47}, {"state": "the leaving gas", "is": "a molecule of GeCl₃F", "lengths_Å": {"Ge98–F97": 1.71}, "bonded_neighbours_Å": {"F97": "Ge98 1.71", "Ge98": "F97 1.71, Cl102 2.10, Cl101 2.10, Cl100 2.10"}, "bader_charges_e": {"F97": -0.69, "Ge98": 2.17}, "homo_lumo_gap_eV": {"r²SCAN+rVV10": 5.62, "HSE06-D3(BJ)": 6.67}}]}, "structures": {"about": "Positions in Å of the reacting groups and the atoms that hold them, with the vacuum along +z. The minima and saddles are r²SCAN+rVV10's. The slab is periodic in its plane, so two bonded atoms may be printed a cell apart.", "the path's start": "Hf55 4.62 5.51 16.82; F70 6.77 5.53 16.90; F72 5.21 3.52 16.79; O81 3.33 5.17 15.40; F94 3.15 7.06 17.06; F96 5.47 7.10 15.72; F97 4.07 5.16 18.61; Ge98 4.67 7.58 20.58; Cl99 5.66 7.91 18.70; Cl100 5.17 9.23 21.80; Cl101 2.59 7.52 20.31; Cl102 5.41 5.82 21.47", "the saddle": "Hf55 4.63 5.50 16.85; F70 6.75 5.37 16.76; F72 5.11 3.50 16.96; O81 3.39 5.24 15.38; F94 3.13 7.07 17.10; F96 5.50 7.11 15.85; F97 3.14 4.82 18.26; Ge98 2.72 5.82 19.77; Cl99 5.19 6.35 19.19; Cl100 2.54 7.90 20.16; Cl101 0.65 5.35 19.43; Cl102 3.33 4.63 21.40", "the path's end": "Hf55 4.63 5.54 16.91; F70 6.73 5.33 16.72; F72 5.05 3.52 17.01; O81 3.36 5.23 15.42; F94 3.14 7.10 17.09; F96 5.50 7.11 15.87; F97 2.72 4.69 18.10; Ge98 1.25 4.79 19.04; Cl99 5.07 6.14 19.20; Cl100 0.40 6.67 18.70; Cl101 0.02 3.20 18.41; Cl102 1.86 4.53 21.03"}, "notes_on_the_results": {"doubts": ["In the adsorbed complex, from which the barrier counts, the gas is bonded to Hf73 and Hf74 and not to the reacting site. It binds there by 0.76 eV in r²SCAN+rVV10, so much of that value may be its release, and not the reaction's own barrier."]}, "run_times": ["search for a molecule's low forms with the learned potential OrbMol-v2, 2 runs (5 atoms): 9 to 12 s each on 8 vCPUs (AMD EPYC).", "search for the step's paths with the learned potential PET-MAD and D3(BJ) (102 atoms): 7,289 s on 16 vCPUs (AMD EPYC).", "r²SCAN+rVV10 relaxation, with the learned potential PET-MAD choosing the steps, 15 runs (97 to 102 atoms): 43 to 169 s each on 16 vCPUs (AMD EPYC, AMD EPYC 9755, Intel Xeon, Intel Xeon 6975P-C).", "r²SCAN+rVV10 single point, with a search for lower electronic states, 21 runs (97 to 102 atoms): 105 to 315 s each on 16 vCPUs (AMD EPYC, AMD EPYC 9755, Intel Xeon, Intel Xeon 6975P-C).", "r²SCAN+rVV10 relaxation of a molecule in the DFT code, with the learned potential PET-MAD choosing the steps, 3 runs (5 atoms): 16 to 40 s each on 8 vCPUs (AMD EPYC, Intel Xeon).", "r²SCAN+rVV10 single point of a molecule in the DFT code, with a search for lower electronic states, 5 runs (5 atoms): 27 to 42 s each on 8 vCPUs (AMD EPYC, Intel Xeon).", "r²SCAN+rVV10 search for saddles and their ends in the DFT code, with the learned potential PET-MAD choosing the steps, 2 runs (102 atoms): 1,205 to 1,916 s each on 16 vCPUs (AMD EPYC, Intel Xeon 6975P-C).", "rev-vdW-DF2 single point of a molecule in the DFT code, with a search for lower electronic states, 4 runs (5 atoms): 21 to 70 s each on 8 vCPUs (AMD EPYC, Intel Xeon).", "RPBE single point of a molecule in the DFT code, with a search for lower electronic states, 4 runs (5 atoms): 11 to 23 s each on 8 vCPUs (AMD EPYC, Intel Xeon).", "HSE06-D3(BJ) single point of a molecule in the DFT code, with a search for lower electronic states, 2 runs (5 atoms): 38 to 43 s each on 8 vCPUs (AMD EPYC, Intel Xeon).", "ωB97M-V single point of a molecule in the DFT code, with a search for lower electronic states, 2 runs (5 atoms): 128 to 263 s each on 8 vCPUs (AMD EPYC, Intel Xeon).", "rev-vdW-DF2 single point, with a search for lower electronic states, 3 runs (97 atoms): 85 to 135 s each on 16 vCPUs (AMD EPYC, AMD EPYC 9755).", "RPBE single point, with a search for lower electronic states, 3 runs (97 atoms): 62 to 113 s each on 16 vCPUs (AMD EPYC, AMD EPYC 9755).", "HSE06-D3(BJ) single point, with a search for lower electronic states, 3 runs (97 atoms): 20 s each on one H100.", "ωB97M-V single point, with a search for lower electronic states, 3 runs (97 atoms): 49 to 56 s each on one H100.", "rev-vdW-DF2 single points on 4 structures in the DFT code, with a search for lower electronic states (102 atoms): 494 s on 16 vCPUs (Intel Xeon).", "RPBE single points on 4 structures in the DFT code, with a search for lower electronic states (102 atoms): 408 s on 16 vCPUs (Intel Xeon Platinum 8488C).", "HSE06-D3(BJ) single points on 4 structures in the DFT code, with a search for lower electronic states (102 atoms): 83 s on one H100.", "ωB97M-V single points on 4 structures in the DFT code, with a search for lower electronic states (102 atoms): 225 s on one H100.", "r²SCAN+rVV10 force constants by finite differences in the DFT code, 7 runs (97 to 102 atoms): 573 to 1,584 s each on 16 vCPUs (AMD EPYC, AMD EPYC 9755, Intel Xeon, Intel Xeon 6975P-C).", "r²SCAN+rVV10 force constants by finite differences in the DFT code, 2 runs (5 atoms): 102 to 314 s each on 8 vCPUs (AMD EPYC, Intel Xeon).", "search for bound states with the learned potential PET-MAD and D3(BJ) (102 atoms): 218 s on 16 vCPUs (Intel Xeon).", "rev-vdW-DF2 single points on 2 structures in the DFT code, with a search for lower electronic states (102 atoms): 229 s on 16 vCPUs (AMD EPYC 9755).", "RPBE single points on 2 structures in the DFT code, with a search for lower electronic states (102 atoms): 213 s on 16 vCPUs (Intel Xeon).", "HSE06-D3(BJ) single points on 2 structures in the DFT code, with a search for lower electronic states (102 atoms): 42 s on one H100.", "ωB97M-V single points on 2 structures in the DFT code, with a search for lower electronic states (102 atoms): 104 s on one H100.", "search for low forms with the learned potential PET-MAD and D3(BJ), 2 runs (92 to 97 atoms): 934 to 3,118 s each on 16 vCPUs (AMD EPYC).", "search for low forms with the learned potential PET-MAD and D3(BJ), 2 runs (92 to 97 atoms): 1,340 to 1,864 s each on 32 vCPUs (AMD EPYC, Intel Xeon).", "r²SCAN+rVV10 relaxation of a molecule in the DFT code, with the learned potential OrbMol-v2 choosing the steps, 2 runs (5 atoms): 15 to 29 s each on 16 vCPUs (AMD EPYC).", "HSE06-D3(BJ) single point of a molecule in the DFT code, with a search for lower electronic states, 2 runs (5 atoms): 8 to 9 s each on one H200.", "ωB97M-V single point of a molecule in the DFT code, with a search for lower electronic states, 2 runs (5 atoms): 12 to 21 s each on one H200."]}